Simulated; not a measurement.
{"formula": "ZrTi2O6", "space_group": "P1", "property": "electronic permittivity and Born charges", "method": {"name": "HSE06 perturbation theory, with the ions held, on the structure from r²SCAN", "program": "dft", "known_error": "In our tests of HSE06 on 19 crystals without moments, the electronic permittivity was typically 2% from the measured one, and at worst 35% too low."}, "notes": ["The indices and the reflectance, at normal incidence, hold well below the gap and above the vibrations, and the polarisability is by Clausius and Mossotti's relation. A single permittivity is a mean over directions, and the single index and the reflectance follow from the mean electronic permittivity. The principal indices are listed lowest first, and the birefringence is their spread.", "Tensors have x along a and y in the plane of a and b, and a Born tensor is that of the atom at its site's listed position, with a row for each direction of the field. An element's sites are numbered in the structure's order.", "The structure's stability wasn't tested in HSE06.", "The remaining notes are on the crystal's structure and ground state.", "In a wide-gap oxide of Ti, V, Nb, Ta, Mo or W, the gap in r²SCAN is typically 0 to 15% below the measured edge of absorption, by our tests."], "values": {"electronic_permittivity": 5.33, "refractive_index": 2.31, "principal_refractive_indices": [2.207, 2.346, 2.37], "birefringence": 0.164, "reflectance_below_the_gap": 0.156, "electronic_polarisability_Å3_per_formula_unit": 13.8, "electronic_permittivity_tensor": [[5.61, 0, -0.03], [0, 4.87, 0.01], [-0.03, 0.01, 5.51]], "born_charges_e": [{"site": "Zr1", "mean": 5.85, "tensor": [[6.08, 0.16, 0.29], [0.19, 5.25, -0.09], [0.15, -0.08, 6.22]]}, {"site": "Zr2", "mean": 5.77, "tensor": [[5.95, -0.01, 0.4], [0.28, 5.4, -0.22], [-0.05, -0.04, 5.96]]}, {"site": "Zr3", "mean": 5.76, "tensor": [[5.92, 0.02, -0.49], [-0.24, 5.33, -0.12], [-0.03, -0.08, 6.01]]}, {"site": "Zr4", "mean": 5.82, "tensor": [[6.12, 0.14, 0.28], [0.2, 5.18, -0.17], [0.18, -0.08, 6.17]]}, {"site": "Ti1", "mean": 5.73, "tensor": [[6.29, -0.16, -0.41], [-0.47, 4.94, -0.31], [-0.11, -0.17, 5.97]]}, {"site": "Ti2", "mean": 5.98, "tensor": [[6.34, 0.16, -0.25], [0.12, 5.12, 0.16], [-0.55, 0.13, 6.48]]}, {"site": "Ti3", "mean": 5.7, "tensor": [[6.08, 0.03, -0.27], [0.29, 5.04, 0.18], [-0.44, 0.14, 5.97]]}, {"site": "Ti4", "mean": 5.73, "tensor": [[6.06, 0.03, -0.25], [0.3, 5.11, 0.25], [-0.38, 0.08, 6.01]]}, {"site": "Ti5", "mean": 5.58, "tensor": [[6.01, 0.02, -0.49], [-0.06, 5.09, -0.06], [0.1, 0.01, 5.65]]}, {"site": "Ti6", "mean": 5.94, "tensor": [[6.34, -0.15, 0.2], [-0.08, 5.12, 0.05], [0.49, 0.16, 6.36]]}, {"site": "Ti7", "mean": 5.94, "tensor": [[6.58, -0.02, 0.24], [-0.04, 5.04, 0.08], [0.21, -0.08, 6.19]]}, {"site": "Ti8", "mean": 5.79, "tensor": [[6.22, -0.18, 0.33], [-0.47, 5.15, 0.34], [0.03, 0.17, 5.98]]}, {"site": "O1", "mean": -2.94, "tensor": [[-2.99, -1.0, 1.21], [-0.84, -2.52, -0.32], [1.18, -0.34, -3.32]]}, {"site": "O2", "mean": -2.9, "tensor": [[-3.13, 1.34, 1.18], [1.29, -2.76, -0.05], [1.09, 0.05, -2.81]]}, {"site": "O3", "mean": -2.93, "tensor": [[-3.14, 1.21, 1.44], [1.07, -2.51, -0.13], [1.48, -0.13, -3.16]]}, {"site": "O4", "mean": -2.87, "tensor": [[-2.94, -1.28, 1.17], [-1.22, -2.71, 0.16], [1.16, 0.06, -2.94]]}, {"site": "O5", "mean": -2.86, "tensor": [[-3.16, -1.34, 1.24], [-1.28, -2.69, 0.21], [1.09, 0.02, -2.73]]}, {"site": "O6", "mean": -2.94, "tensor": [[-3.14, 1.21, 1.34], [1.1, -2.55, -0.24], [1.32, -0.28, -3.12]]}, {"site": "O7", "mean": -2.84, "tensor": [[-3.2, -1.16, -1.39], [-0.99, -2.47, -0.36], [-1.25, -0.27, -2.86]]}, {"site": "O8", "mean": -2.9, "tensor": [[-3.26, 1.17, -1.44], [1.04, -2.42, 0.19], [-1.34, 0.18, -3.02]]}, {"site": "O9", "mean": -2.93, "tensor": [[-3.28, 1.29, -1.39], [1.12, -2.47, 0.1], [-1.38, 0.1, -3.03]]}, {"site": "O10", "mean": -2.88, "tensor": [[-3.01, 0.79, -1.13], [0.66, -2.41, -0.12], [-1.13, -0.16, -3.23]]}, {"site": "O11", "mean": -2.91, "tensor": [[-2.78, -1.13, -0.95], [-1.13, -2.83, 0.19], [-0.85, 0.37, -3.12]]}, {"site": "O12", "mean": -2.89, "tensor": [[-2.97, -0.96, -1.18], [-0.86, -2.47, 0.31], [-1.16, 0.33, -3.23]]}, {"site": "O13", "mean": -2.92, "tensor": [[-2.92, -0.93, -1.18], [-0.84, -2.52, 0.37], [-1.19, 0.39, -3.32]]}, {"site": "O14", "mean": -2.9, "tensor": [[-3.0, 1.07, -1.15], [0.91, -2.55, -0.28], [-1.09, -0.34, -3.15]]}, {"site": "O15", "mean": -2.88, "tensor": [[-3.0, 0.79, -1.14], [0.66, -2.42, -0.11], [-1.12, -0.15, -3.23]]}, {"site": "O16", "mean": -2.86, "tensor": [[-3.15, 1.33, -1.2], [1.3, -2.67, 0.16], [-1.09, 0, -2.76]]}, {"site": "O17", "mean": -2.91, "tensor": [[-3.09, -1.25, -1.32], [-1.14, -2.53, -0.27], [-1.32, -0.27, -3.1]]}, {"site": "O18", "mean": -2.86, "tensor": [[-3.28, -1.19, -1.33], [-1.03, -2.47, -0.3], [-1.2, -0.27, -2.83]]}, {"site": "O19", "mean": -2.89, "tensor": [[-3.24, -1.16, 1.45], [-1.0, -2.43, 0.24], [1.35, 0.19, -2.98]]}, {"site": "O20", "mean": -2.87, "tensor": [[-2.96, -1.3, 1.14], [-1.24, -2.75, 0.15], [1.14, 0.05, -2.91]]}, {"site": "O21", "mean": -2.91, "tensor": [[-3.18, 1.26, 1.43], [1.12, -2.5, -0.19], [1.43, -0.17, -3.04]]}, {"site": "O22", "mean": -2.89, "tensor": [[-3.06, 1.35, 1.18], [1.27, -2.8, -0.09], [1.05, 0.07, -2.79]]}, {"site": "O23", "mean": -2.97, "tensor": [[-3.27, -1.26, 1.41], [-1.1, -2.5, 0.07], [1.37, 0.07, -3.14]]}, {"site": "O24", "mean": -2.92, "tensor": [[-2.82, 1.09, 1.01], [1.1, -2.81, 0.21], [0.88, 0.33, -3.14]]}]}, "structure": {"cell": {"a": 4.721, "b": 5.544, "c": 15.002, "alpha": 89.94, "beta": 88.8, "gamma": 89.93}, "sites": [["Zr", "1a", 0, 0, 0], ["Zr", "1a", 0.0108, 0.9789, 0.3289], ["Zr", "1a", 0.4954, 0.1112, 0.5041], ["Zr", "1a", 0.9803, 0.595, 0.8342], ["Ti", "1a", 0.4764, 0.489, 0.664], ["Ti", "1a", 0.5022, 0.4764, 0.3324], ["Ti", "1a", 0.4988, 0.4731, 1.0024], ["Ti", "1a", 0.4814, 0.123, 0.8305], ["Ti", "1a", 0.5136, 0.1151, 0.1677], ["Ti", "1a", 0.9873, 0.6203, 0.5009], ["Ti", "1a", 1.0081, 0.6047, 0.1646], ["Ti", "1a", 0.9811, 0.9838, 0.6707], ["O", "1a", 0.186, 0.9127, 0.5623], ["O", "1a", 0.2023, 0.6887, 0.7183], ["O", "1a", 0.2315, 0.6754, 0.0566], ["O", "1a", 0.2268, 0.9047, 0.8852], ["O", "1a", 0.2505, 0.9011, 0.2165], ["O", "1a", 0.2469, 0.6807, 0.3939], ["O", "1a", 0.226, 0.1918, 0.7287], ["O", "1a", 0.2728, 0.4139, 0.2248], ["O", "1a", 0.2549, 0.421, 0.5584], ["O", "1a", 0.2598, 0.3918, 0.9027], ["O", "1a", 0.29, 0.1973, 0.3887], ["O", "1a", 0.309, 0.1849, 0.0624], ["O", "1a", 0.6663, 0.4175, 0.7723], ["O", "1a", 0.7154, 0.1908, 0.2729], ["O", "1a", 0.7207, 0.2028, 0.9309], ["O", "1a", 0.713, 0.1907, 0.6181], ["O", "1a", 0.7413, 0.4151, 0.4414], ["O", "1a", 0.7562, 0.4023, 0.1044], ["O", "1a", 0.7387, 0.686, 0.6071], ["O", "1a", 0.7535, 0.6922, 0.949], ["O", "1a", 0.7458, 0.9162, 0.7766], ["O", "1a", 0.7807, 0.9062, 0.117], ["O", "1a", 0.7817, 0.6683, 0.2739], ["O", "1a", 0.7845, 0.8968, 0.443]], "relaxed_in": "r²SCAN", "starting_structure": "a calculated one from the Materials Project"}, "ground_state": {"method": "r²SCAN", "program": "dft", "energy_above_hull_meV_per_atom": 32, "magnetic_order": "none"}, "run_times": {"this_property": ["HSE06 single point (36 atoms, 9 k-points): 39 s on 16 vCPUs (Intel Xeon).", "HSE06 DFPT permittivity and Born charges with their ground state (36 atoms, 9 k-points, further k-points of its own for the field's response): 4.4 min on 16 vCPUs (Intel Xeon).", "Together these used 80 vCPU-minutes."]}}